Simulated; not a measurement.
{"formula": "Ti2Co3Sn", "space_group": "P-3m1", "property": "plasma frequency and Fermi velocity", "method": {"name": "r²SCAN", "program": "The DFT code and BoltzTraP2 26.3.1", "known_error": "In our tests on 28 metals, its plasma frequencies missed the measured ones by 13% in the median and were mostly too high, most of all in the magnets Fe and FeSn, at 1.7 and 2.6 times the measured."}, "notes": ["BoltzTraP2 interpolated the bands from 1103 irreducible k-points. The sums over the Fermi surface are at 300 K, without spin–orbit coupling. The plasma frequency is Drude's, unscreened. All electrons are taken to have one mean free path λ, which isn't calculated. Correlations that make electrons heavier are left out.", "These are the figures of the magnetic order that is given, and can change much with that order.", "The remaining notes are on the crystal's structure and ground state.", "r²SCAN can give a metal moments that are too large, or that the real one lacks, and can choose the wrong order."], "structure": {"cell": {"a": 4.257, "c": 10.508}, "sites": [["Ti", "1a", 0, 0, 0], ["Ti", "1b", 0, 0, 0.5], ["Ti", "2d", "1/3", "2/3", 0.1681], ["Co", "2c", 0, 0, 0.2395], ["Co", "2d", "1/3", "2/3", 0.4184], ["Co", "2d", "1/3", "2/3", 0.9246], ["Sn", "2d", "1/3", "2/3", 0.6683]], "relaxed_in": "r²SCAN", "starting_structure": "a calculated one from the Alexandria database"}, "values": {"plasma_frequency_eV": 1.75, "rms_fermi_velocity_1e5_m_per_s": 2.6, "resistivity_times_mean_free_path_1e-16_ohm_m2": 45.3, "lowest_plasma_frequency_eV": 1.67, "highest_plasma_frequency_eV": 1.88, "resistivity_times_mean_free_path_along_best_axis_1e-16_ohm_m2": 38.4, "resistivity_times_mean_free_path_along_worst_axis_1e-16_ohm_m2": 49.8, "spin_polarisation_of_current_percent": 100}, "ground_state": {"method": "r²SCAN", "program": "dft", "energy_above_hull_meV_per_atom": 0, "magnetic_order": "ferromagnetic"}, "notes_on_the_results": {"notes": ["The plasma frequency is 1.67 eV in the ab plane and 1.88 along c, with a root mean square of 1.75.", "The resistivity times λ is 49.8 × 10⁻¹⁶ Ω m² in the ab plane and 38.4 along c, with a harmonic mean of 45.3.", "The mean plasma frequency is 1.75 eV for the majority spin and 0.00 eV for the minority spin, which add in squares. In these sums the two spins have 0.24 and 0.00 states per eV and atom. With one relaxation time, the current's spin polarisation is 100%, in favour of the majority spin."]}, "run_times": {"this_property": ["r²SCAN single point with band energies, 9 runs (12 atoms, 576 k-points, spin-polarised): from 18 s (bands at 68 k-points) to 38 s (bands at 320 k-points) on 16 vCPUs (AMD EPYC), summing to 4.2 min.", "BoltzTraP2, band interpolation and Boltzmann transport, 4 runs (12 atoms, 7 bands): from 3 s (68 irreducible k-points) to 9 s (1,103 irreducible k-points) on 4 vCPUs (Intel Xeon), summing to 19 s.", "Together these used 69 vCPU-minutes."]}}